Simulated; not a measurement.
{"material": "amorphous Sr₀.₈Ge₀.₂O₁.₂ on 4H-SiC", "family": "amorphous insulators on GaN and silicon carbide", "design": {"channel": "4H-SiC", "host": "Sr", "guest": "Ge", "share": 0.2, "nitrogen": 0}, "what": "one cell of amorphous Sr₀.₈Ge₀.₂O₁.₂", "formula": "Sr36Ge9O54", "method": "Quenched from the melt with the learned potential PET-MAD, which also gave the vibrations, and relaxed with its cell in r²SCAN (our DFT code). The gap with vibrations is from one snapshot, so its difference from the gap at rest is noisy. A gap is at Γ. It passes over one filled level for every 20 anions, and up to as many empty ones that are spread over fewer than ten atoms. Our DFT code is version 0.2.0, and VASP is version 6.6.1, in our patched build r10. PET-MAD gives forces in two ways, as the gradient of its energy and by a quicker direct prediction, which needn't agree with it. This cell was quenched with the gradient, and the glasses in the method's own check against measurements with the direct forces. The optical permittivity is from r²SCAN in VASP.", "check_against_measurements": {"summary": "Barriers for holes were compared with 18 photoemission values from three groups, mostly of simple oxides on GaN. A change of insulator within one group's values was 0.63 eV off, against 1.03 eV for predicting no change, but among the metal oxides alone it was hardly better than predicting no change. Barriers for electrons failed the same check (1.6 eV off, no better than no change), and oxynitrides, the interface's own dipole and the other properties are unchecked.", "properties": {"barrier for holes": {"bar": "missed, with an error in a change of 0.63 eV, where 0.5 was allowed and predicting no change gives 1.03", "least_change_taken_as_resolved": "0.65 eV"}}, "failed": {"barrier for electrons": "an error in a change of 1.63 eV, against a bar of 0.50 and 1.60 for predicting no change"}}, "known_limit": "Against 12 measured cases on GaN and SiC, ten of this method's conduction edges were within about 0.8 eV, as often high as low. MgO's was about 3 eV too low, and that of an oxide of Al and Ti 1.5 eV too high. So a change in the barrier for electrons between insulators was no better than predicting none.", "caveats": ["By our own rule, a cell is partly crystallised if its cations' strongest Bragg peak is over half a perfect crystal's. Glassy ones have 0.15 to 0.4 of it, and some lie between.", "The hybrid's gaps of these glasses can miss those of real films by about 2 eV either way. Silica's is 9.9 eV against a measured 8.9 (Afanas'ev and Stesmans, 2000), and MgO's barriers on GaN are 2.3 eV for holes and 0.1 for electrons, against a measured 1.2 and 2.8 (Supardan and colleagues, 2019)."], "quench_ps": 13.8, "partly_crystallised": false, "density_g_cm3": 4.462, "optical_permittivity_zz": 3.121, "gap_ev": {"r2scan": 3.064, "hse06": 4.027, "dielectric_dependent_pbe0": 5.374, "dielectric_dependent_pbe0_with_vibrations": 5.287}, "cations": {"Ge": {"anions_around": 4.0, "median_bond_angstrom": 1.768}, "Sr": {"anions_around": 5.806, "median_bond_angstrom": 2.555}}, "largest_force_left_ev_angstrom": 0.021, "structure_from_learned_potential": {"lattice_angstrom": [[12.091, 0.0, 0.0], [0.0, 12.091, 0.0], [0.0, 0.0, 12.091]], "sites_fractional": [["Sr", 0.0611, 0.7813, 0.6505], ["Sr", 0.9104, 0.6058, 0.8522], ["O", 0.0835, 0.6835, 0.2551], ["Ge", 0.4291, 0.7759, 0.3144], ["Ge", 0.9995, 0.737, 0.3606], ["O", 0.9684, 0.3514, 0.1891], ["Sr", 0.3682, 0.334, 0.7175], ["Ge", 0.7879, 0.7516, 0.0317], ["O", 0.5109, 0.2058, 0.301], ["O", 0.2446, 0.3388, 0.0372], ["Sr", 0.2246, 0.7589, 0.1267], ["O", 0.5846, 0.6878, 0.6952], ["Sr", 0.6482, 0.1967, 0.0238], ["Ge", 0.3731, 0.0933, 0.5455], ["O", 0.7475, 0.1675, 0.6514], ["O", 0.2226, 0.0589, 0.9155], ["O", 0.7305, 0.0488, 0.8504], ["Sr", 0.5072, 0.5447, 0.5163], ["O", 0.3052, 0.8551, 0.3243], ["O", 0.5377, 0.4316, 0.6776], ["Sr", 0.6312, 0.1029, 0.4767], ["Sr", 0.5165, 0.8776, 0.0148], ["Sr", 0.4073, 0.0347, 0.2655], ["O", 0.0271, 0.5675, 0.7012], ["O", 0.7826, 0.0642, 0.3514], ["O", 0.6814, 0.3402, 0.1765], ["O", 0.5022, 0.9053, 0.8051], ["O", 0.1916, 0.562, 0.0607], ["Sr", 0.3016, 0.8906, 0.8301], ["O", 0.0438, 0.4338, 0.9321], ["Sr", 0.8582, 0.2614, 0.3256], ["O", 0.3547, 0.7794, 0.9809], ["Ge", 0.5985, 0.3229, 0.2946], ["O", 0.6454, 0.7267, 0.0187], ["Ge", 0.7097, 0.6171, 0.671], ["Sr", 0.6426, 0.5518, 0.1383], ["Sr", 0.9458, 0.0123, 0.2258], ["Sr", 0.8853, 0.0223, 0.5221], ["O", 0.8094, 0.1105, 0.0931], ["Sr", 0.1564, 0.9768, 0.4276], ["O", 0.51, 0.5002, 0.0117], ["O", 0.4557, 0.9957, 0.4763], ["Sr", 0.918, 0.558, 0.53], ["Sr", 0.6822, 0.9916, 0.2002], ["Sr", 0.9011, 0.9847, 0.9637], ["Sr", 0.7014, 0.8585, 0.7583], ["O", 0.9444, 0.1474, 0.8042], ["O", 0.6793, 0.3075, 0.4149], ["O", 0.5178, 0.064, 0.0869], ["O", 0.9293, 0.359, 0.5352], ["O", 0.3793, 0.6551, 0.2473], ["O", 0.2754, 0.1441, 0.4489], ["O", 0.7087, 0.5659, 0.5335], ["O", 0.8453, 0.794, 0.9025], ["O", 0.7592, 0.512, 0.7592], ["O", 0.8696, 0.6743, 0.3653], ["Sr", 0.4347, 0.6315, 0.8857], ["Ge", 0.8001, 0.1611, 0.7873], ["O", 0.0601, 0.9703, 0.6057], ["O", 0.4624, 0.2025, 0.5836], ["Sr", 0.3775, 0.324, 0.4191], ["O", 0.0746, 0.6855, 0.4789], ["O", 0.494, 0.2385, 0.866], ["O", 0.0423, 0.122, 0.0631], ["Sr", 0.4429, 0.8348, 0.6102], ["Sr", 0.2307, 0.5877, 0.3808], ["Sr", 0.7095, 0.7714, 0.4535], ["O", 0.7706, 0.2834, 0.8636], ["Sr", 0.9989, 0.3643, 0.7331], ["Sr", 0.5444, 0.0917, 0.7509], ["O", 0.8168, 0.8621, 0.1214], ["O", 0.319, 0.4827, 0.5309], ["O", 0.8399, 0.6164, 0.0582], ["O", 0.097, 0.9039, 0.0528], ["O", 0.2775, 0.4834, 0.851], ["O", 0.704, 0.9287, 0.5689], ["O", 0.2289, 0.3967, 0.3118], ["Sr", 0.7191, 0.3625, 0.5991], ["Sr", 0.923, 0.2708, 0.0169], ["O", 0.821, 0.7138, 0.6627], ["O", 0.5263, 0.8574, 0.2413], ["Sr", 0.1348, 0.1036, 0.7319], ["O", 0.9875, 0.8805, 0.3723], ["Sr", 0.363, 0.4743, 0.1543], ["O", 0.2504, 0.0757, 0.1483], ["Sr", 0.6062, 0.4085, 0.8566], ["Sr", 0.0016, 0.5365, 0.1478], ["Sr", 0.1396, 0.2529, 0.205], ["Ge", 0.1565, 0.0347, 0.044], ["O", 0.2652, 0.7542, 0.6908], ["O", 0.5137, 0.4423, 0.3073], ["O", 0.3248, 0.0318, 0.6675], ["O", 0.0342, 0.1395, 0.3606], ["Ge", 0.1875, 0.4523, 0.9628], ["Sr", 0.1114, 0.2897, 0.4784], ["O", 0.166, 0.2869, 0.671], ["Sr", 0.2187, 0.5635, 0.6785], ["Sr", 0.3669, 0.1795, 0.0014], ["O", 0.4944, 0.7344, 0.4394]]}, "structure_after_r2scan": {"lattice_angstrom": [[12.059, 0.147, 0.15], [0.147, 12.333, 0.041], [0.15, 0.041, 11.694]], "sites_fractional": [["Sr", 0.9965, 0.7715, 0.685], ["Sr", 0.9023, 0.5757, 0.8713], ["O", 0.0859, 0.6807, 0.2622], ["Ge", 0.4279, 0.7661, 0.3132], ["Ge", 0.0044, 0.7357, 0.3745], ["O", 0.9763, 0.3432, 0.2132], ["Sr", 0.356, 0.3408, 0.7191], ["Ge", 0.8235, 0.7659, 0.0271], ["O", 0.481, 0.2852, 0.2069], ["O", 0.2448, 0.3428, 0.0344], ["Sr", 0.2159, 0.7523, 0.1153], ["O", 0.5808, 0.6893, 0.708], ["Sr", 0.6523, 0.1903, 0.0396], ["Ge", 0.3706, 0.0888, 0.5336], ["O", 0.7384, 0.1743, 0.6531], ["O", 0.2549, 0.0814, 0.906], ["O", 0.7339, 0.0502, 0.8539], ["Sr", 0.498, 0.5505, 0.5155], ["O", 0.3114, 0.855, 0.3315], ["O", 0.5285, 0.4365, 0.6846], ["Sr", 0.64, 0.0925, 0.4859], ["Sr", 0.5035, 0.8819, 0.0067], ["Sr", 0.4053, 0.0209, 0.2663], ["O", 0.0126, 0.5568, 0.7076], ["O", 0.7816, 0.0505, 0.3507], ["O", 0.7145, 0.3381, 0.1722], ["O", 0.4958, 0.9188, 0.8001], ["O", 0.1739, 0.5595, 0.064], ["Sr", 0.2841, 0.8856, 0.8278], ["O", 0.0324, 0.4242, 0.9415], ["Sr", 0.8469, 0.2568, 0.3376], ["O", 0.3531, 0.7729, 0.9735], ["Ge", 0.5987, 0.3507, 0.2646], ["O", 0.6808, 0.7922, 0.0089], ["Ge", 0.7009, 0.6129, 0.6748], ["Sr", 0.6164, 0.6221, 0.1415], ["Sr", 0.9561, 0.0148, 0.2365], ["Sr", 0.8924, 0.0224, 0.5323], ["O", 0.8198, 0.1018, 0.0962], ["Sr", 0.1614, 0.9597, 0.4593], ["O", 0.5154, 0.5325, 0.0073], ["O", 0.4702, 0.0022, 0.4654], ["Sr", 0.9102, 0.5495, 0.532], ["Sr", 0.6987, 0.9625, 0.1873], ["Sr", 0.9208, 0.9914, 0.9533], ["Sr", 0.6974, 0.8564, 0.7748], ["O", 0.9423, 0.1502, 0.7931], ["O", 0.6323, 0.2919, 0.401], ["O", 0.5305, 0.0517, 0.1034], ["O", 0.9125, 0.3547, 0.5284], ["O", 0.3715, 0.6505, 0.2493], ["O", 0.2878, 0.1421, 0.4227], ["O", 0.6999, 0.5627, 0.5331], ["O", 0.8893, 0.7845, 0.8892], ["O", 0.754, 0.5076, 0.7604], ["O", 0.8742, 0.6756, 0.3704], ["Sr", 0.4182, 0.6316, 0.8522], ["Ge", 0.797, 0.1644, 0.7901], ["O", 0.0466, 0.9496, 0.6398], ["O", 0.4459, 0.1926, 0.5953], ["Sr", 0.3874, 0.3205, 0.4115], ["O", 0.0726, 0.6795, 0.4982], ["O", 0.5037, 0.2444, 0.8828], ["O", 0.0526, 0.1225, 0.0534], ["Sr", 0.45, 0.8406, 0.6105], ["Sr", 0.2258, 0.5734, 0.3753], ["Sr", 0.7133, 0.7711, 0.4625], ["O", 0.7716, 0.2826, 0.8727], ["Sr", 0.992, 0.3542, 0.7335], ["Sr", 0.5454, 0.0998, 0.761], ["O", 0.8706, 0.8638, 0.1195], ["O", 0.3174, 0.4727, 0.5324], ["O", 0.8346, 0.6282, 0.0688], ["O", 0.1277, 0.9121, 0.9992], ["O", 0.2574, 0.4853, 0.8421], ["O", 0.7067, 0.9273, 0.5816], ["O", 0.2315, 0.3903, 0.3123], ["Sr", 0.6996, 0.3625, 0.5914], ["Sr", 0.9142, 0.2708, 0.0363], ["O", 0.8082, 0.7096, 0.6561], ["O", 0.5316, 0.8243, 0.2234], ["Sr", 0.1345, 0.1005, 0.7356], ["O", 0.9942, 0.8764, 0.3871], ["Sr", 0.3746, 0.4709, 0.1443], ["O", 0.2529, 0.0677, 0.1477], ["Sr", 0.6043, 0.4115, 0.8706], ["Sr", 0.9878, 0.534, 0.1711], ["Sr", 0.1504, 0.2518, 0.2015], ["Ge", 0.1736, 0.0429, 0.0268], ["O", 0.3062, 0.733, 0.7026], ["O", 0.5422, 0.481, 0.2951], ["O", 0.2946, 0.006, 0.6271], ["O", 0.0256, 0.1241, 0.3923], ["Ge", 0.1757, 0.4521, 0.9645], ["Sr", 0.1054, 0.2846, 0.4696], ["O", 0.1594, 0.2766, 0.6634], ["Sr", 0.2032, 0.578, 0.6644], ["Sr", 0.383, 0.1929, 0.0281], ["O", 0.5002, 0.7338, 0.4392]]}, "run_times": ["r²SCAN and HSE06 on the channel's crystal in our DFT code (8 atoms): 8 s on 16 vCPUs (Intel Xeon).", "melt and quench of the insulator on the channel with PET-MAD, 10 runs (279 atoms): 861 to 2,237 s each on 16 vCPUs (AMD EPYC, Intel Xeon).", "r²SCAN relaxation of the stack in our DFT code, 10 runs (375 atoms): 296 to 822 s each on 16 vCPUs (AMD EPYC, Intel Xeon).", "melt, quench and vibrations of the glass with PET-MAD, on its energy's gradient, 6 runs (99 atoms): 2,099 to 3,152 s each on 4 vCPUs (AMD EPYC, Intel Xeon).", "r²SCAN relaxation of the glass in our DFT code, 6 runs (99 atoms): 117 to 801 s each on 16 vCPUs (AMD EPYC, Intel Xeon).", "levels of the glass in our DFT code, once with HSE06 and twice with dielectric-dependent PBE0, 6 runs (99 atoms): 247 to 426 s each on 16 vCPUs (AMD EPYC, Intel Xeon)."]}